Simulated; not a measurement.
{"formula": "La2MnO6", "space_group": "C2/c", "property": "band gap", "method": {"name": "HSE06, without phonons or spin–orbit coupling", "program": "dft", "known_error": "In our tests on 44 magnetic insulators of 3d metals, HSE06 missed the measured gap, mostly an edge of absorption, by 0.7 eV on average, and was usually too wide."}, "notes": ["Whether the gap is direct is judged in the zone of the magnetic cell, which is twice as large as the crystal's primitive cell and folds its bands.", "HSE06 can hold up moments and open a false gap in a compound that is really a metal, as many with one d electron or a mixed valence are.", "The remaining notes are on the crystal's structure and ground state.", "r²SCAN+U can choose the wrong magnetic order, or give one to a crystal that really has none."], "caution": "The crystal's structure or ground state is in some doubt; see the notes after the results.", "structure": {"cell": {"a": 14.524, "b": 4.365, "c": 8.439, "beta": 107.08}, "sites": [["La", "8f", 0.1689, 0.0073, 0.0844], ["Mn", "4e", 0, 0.4609, 0.25], ["O", "8f", 0.0012, 0.2366, 0.4067], ["O", "8f", 0.096, 0.3225, 0.7965], ["O", "8f", 0.2439, 0.4818, 0.622]], "relaxed_in": "r²SCAN+U (U = 1.7 eV on Mn)", "starting_structure": "a guess, made by putting other elements into another crystal's structure, and relaxing or resizing it with learned potentials"}, "values": {"band_gap_eV": 1.88, "gap_type": "direct", "least_direct_gap_eV": 1.88, "sizes_of_the_largest_moments_within_atomic_spheres_μB": {"Mn": 0.86}}, "ground_state": {"method": "r²SCAN+U", "program": "dft", "energy_above_hull_meV_per_atom": 87, "band_gap_eV": 0.55, "magnetic_order": "antiferromagnetic", "kind_of_order_is_decided_in_this_method": false}, "notes_on_the_results": {"notes": ["The remaining notes are on the crystal's structure and ground state.", "The magnetic order is undecided, since the lowest states are too close to rank with confidence.", "The gap depends on the order: in r²SCAN+U and on the same k-points, another state, with a net moment of 1.0 μB per formula unit, has a gap that is 0.41 eV narrower."]}, "run_times": {"this_property": ["HSE06 single point with band energies (36 atoms, 18 k-points, bands at 6 k-points, spin-polarised): 59 s on 32 vCPUs (AMD EPYC)."]}}